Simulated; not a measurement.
{"formula": "RbBiCr4O14", "space_group": "P2_1/c", "property": "point defect", "of": {"defect": "Bi vacancy"}, "method": {"name": "HSE06 supercell at one k-point, with the atoms held where r²SCAN left them after a search in PBEsol, and corrected for its size", "program": "VASP 6.6.1, with our DFT code for the band gap and the permittivities, and pydefect 0.10.1 for the correction"}, "notes": ["Charges from +3 to −3 were calculated, in a supercell of 160 atoms whose images lie 12.0 Å apart. There, at one mean-value k-point, away from Γ, VASP relaxed 74 defect structures with PBEsol, and then, with r²SCAN, the best at each charge that the defect held. A relaxation stops, often at its first step in the second functional, once it is predicted to gain under 4 meV more in the first or 8 meV in the second, and that gain is counted. One that runs out of steps may have up to 50 meV left. The size correction (after Kumagai and Oba) uses a static permittivity of 8 to 22 by axis.", "Only the nearest neighbours are listed, so longer bonds may be left out."], "caution": "Some of these results are doubtful; see the notes after them.", "structure": {"cell": {"a": 8.88, "b": 17.04, "c": 8.3, "beta": 91.71}, "sites": [["Rb", "4e", -0.0029, 0.1234, 0.2639], ["Bi", "4e", 0.4913, 0.1245, 0.2911], ["Cr", "4e", 0.2341, 0.0518, 0.6315], ["Cr", "4e", 0.2695, 0.7033, 0.8377], ["Cr", "4e", 0.2846, 0.1845, 0.9159], ["Cr", "4e", 0.2984, 0.5589, 0.5871], ["O", "4e", 0.0566, 0.0476, 0.6387], ["O", "4e", 0.1267, 0.7066, 0.9466], ["O", "4e", 0.126, 0.2217, 0.8736], ["O", "4e", 0.1637, 0.5176, 0.4907], ["O", "4e", 0.2243, 0.6444, 0.6706], ["O", "4e", 0.2794, 0.1, 0.4705], ["O", "4e", 0.3035, 0.5369, 0.1335], ["O", "4e", 0.2933, 0.1607, 0.1086], ["O", "4e", 0.308, 0.7071, 0.2755], ["O", "4e", 0.3096, 0.1007, 0.7994], ["O", "4e", 0.3663, 0.5016, 0.7269], ["O", "4e", 0.4099, 0.6643, 0.9348], ["O", "4e", 0.4172, 0.2449, 0.8711], ["O", "4e", 0.4299, 0.5839, 0.4642]], "relaxed_in": "r²SCAN", "starting_structure": "a measured one from the Crystallography Open Database"}, "values": {"host_band_gap_eV": 3.42, "stable_charges": [3, 2, 1, -3], "transition_levels": [{"charges": "+3/+2", "above_valence_band_eV": 0.73, "below_conduction_band_eV": 2.69}, {"charges": "+2/+1", "above_valence_band_eV": 0.98, "below_conduction_band_eV": 2.45}, {"charges": "+1/-3", "above_valence_band_eV": 1.61, "below_conduction_band_eV": 1.82}]}, "ground_state": {"method": "r²SCAN", "program": "our DFT code", "energy_above_hull_meV_per_atom": 1, "magnetic_order": "none"}, "notes_on_the_results": {"notes": ["VASP then ran HSE06 on eight of the defect's structures and on the perfect cell, with the atoms held. Those are the states that were stable in r²SCAN or might become so, and the hybrid hasn't tested any other charge. The valence-band top is the perfect cell's highest level, moved by r²SCAN's step from its k-point to the true top, and the gap of 3.4 eV is HSE06's by our DFT code. These values leave out spin–orbit coupling, which narrows the ground state's gap by 0.06 eV.", "As the Fermi level rises through the gap, the defect's charge goes from +3 to +2, then +1, then −3. (+3/+2) lies 0.73 eV above the valence-band top and 2.69 eV below the conduction-band bottom. (+2/+1) lies 0.98 eV above the valence-band top and 2.45 eV below the conduction-band bottom. (+1/−3) lies 1.61 eV above the valence-band top and 1.82 eV below the conduction-band bottom. It takes more than one electron at once (negative U), and there the charge 0 lies 0.23 eV higher, −1 lies 0.14 eV higher and −2 lies 0.58 eV higher.", "Counting from the valence-band top, the study from r²SCAN's energies, in the same gap, has (+3/+1) at 0.71 eV; (+1/−1) at 1.49 eV; (−1/−3) at 1.59 eV.", "At a charge of −3, its 8 nearest O (at first 2.35 to 2.51 Å away) move by up to 0.7 Å outwards and 0.1 Å inwards. At a charge of +1, one O atom nearby moves 2.6 Å, into the empty site, and then has 2 O at 1.39 to 1.46 Å, while one other O atom moves 2.2 Å towards the site. At a charge of +2, with one unpaired electron and 67% of the atoms' spin on one Cr, one O atom nearby moves 3.7 Å, into the empty site, and then has 2 O at 1.33 to 1.47 Å, while 5 other O atoms move 2.1 to 2.7 Å, and 4 atoms have between them formed 3 O–O bonds of 1.33 to 1.51 Å. At a charge of +3, one O atom nearby moves 1.2 Å, and then has 1 O at 1.41 Å, while 11 other O atoms move 0.6 to 1.0 Å, and 6 atoms have between them formed 3 O–O bonds of 1.41 Å.", "At a charge of +2, HSE06 leaves a force of 1.9 eV/Å, net of any in the perfect cell, on an atom, so that state might gain up to some tenths of an eV by relaxing.", "At a charge of −1 at least one starting structure didn't settle, or rearranged the whole cell, and is left out. At a charge of −1 or above, the vacancy's holes can bond the anions around it in many ways. So further starting structures brought those anions together, or moved one towards the empty site. The most promising new structures, if any, were also relaxed in r²SCAN, and count where it finds them clearly lower. A still lower one isn't ruled out.", "In the study in r²SCAN, the last hole at a charge of +2 is bound hardly more deeply, if at all, than one that traps itself in the perfect crystal, which gains 0.52 eV with its self-interaction avoided. So it may belong or pass to the host, and that charge may not be stable. In such a compound of Bi and Cr, HSE06's gap may be too wide as well as too narrow, and the levels' depths err with it.", "The remaining notes are on the crystal's structure and ground state.", "Without spin–orbit coupling, a wide gap in r²SCAN of an oxide of Bi is typically within about 10% of the measured edge of absorption."], "on_the_method": {"known_error": "This sort of defect wasn't checked systematically, but donors' levels deeper than 0.1 eV were 0.3 eV from measured ones on average, and anion vacancies' 0.5 eV."}}, "run_times": {"this_property": ["Our DFT code, r²SCAN single point (80 atoms, 8 k-points): 13 s on 16 vCPUs (AMD EPYC).", "Our DFT code, HSE06 single point with band energies (80 atoms, 4 k-points, bands at 3 k-points): 6.7 min on 32 vCPUs (AMD EPYC).", "Our DFT code, r²SCAN single point with band energies (80 atoms, 16 k-points, bands at 4 k-points): 65 s on 16 vCPUs (Intel Xeon).", "Our DFT code, r²SCAN DFPT Γ-point phonons, permittivity and Born charges with their ground state (80 atoms, 18 k-points, further k-points of its own for the field's response): 21 min on 16 vCPUs (AMD EPYC).", "pydefect, finite-size charge corrections, 97 runs: 2 to 13 s each on 4 vCPUs, summing to 4.6 min.", "Its runs, timed or not, include those on the perfect crystal, and the semilocal search for the defect's structures."]}}